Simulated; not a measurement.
{"formula": "Bi2CuTiO6", "space_group": "P2_1/c", "property": "altermagnetism and spin splitting", "method": {"name": "r²SCAN+U (U = 3 eV on Cu and 1.4 eV on Ti)", "program": "dft", "known_error": "Its classing of a given order agreed with a second analysis for all 137 antiferromagnets in our tests, so it is as sure as the calculated order and structure."}, "notes": ["In the calculated order, spins are opposed in all of the Cu–Cu pairs at 5.32 Å and in none at 5.51 Å. The real crystal's pattern can be another.", "The values leave out spin–orbit coupling.", "The remaining notes are on the crystal's structure and ground state.", "In our tests on ten oxides and oxychlorides of divalent Cu, the gap in r²SCAN with a U missed measured ones by 0.4 eV on average, and was from 1.0 too narrow to 0.4 too wide.", "r²SCAN+U can choose the wrong magnetic order, or give one to a crystal that really has none.", "Where Cu is beyond divalent, the gap and the moments can be false: r²SCAN with a U gave both to LaCuO₃, whose films are paramagnetic metals (Wang et al., arXiv:2504.07369, 2025)."], "structure": {"cell": {"a": 5.323, "b": 5.515, "c": 9.806, "beta": 121.38}, "sites": [["Bi", "4e", 0.2205, 0.0469, 0.7396], ["Cu", "2a", 0, 0, 0], ["Ti", "2d", 0.5, 0, 0.5], ["O", "4e", 0.1569, 0.2028, 0.4565], ["O", "4e", 0.237, 0.7116, 0.4379], ["O", "4e", 0.3868, 0.0422, 0.2776]], "relaxed_in": "r²SCAN+U (U = 3 eV on Cu and 1.4 eV on Ti)", "starting_structure": "a calculated one from the Alexandria database"}, "values": {"is_altermagnet": false, "largest_spin_moment_within_a_sphere_μB": 0.7, "best_other_order_less_best_altermagnet_meV_per_magnetic_atom": -5.2}, "ground_state": {"method": "r²SCAN+U", "program": "dft", "energy_above_hull_meV_per_atom": 78, "magnetic_order": "antiferromagnetic"}, "notes_on_the_results": {"notes": ["It isn't an altermagnet, since a translation takes one spin's atoms to the other's, which makes the two spins' bands the same at every k-point. Of the orders that were searched, the best altermagnet lies 5.2 meV per Cu higher. That compares the best order of each sort on the structure and k-points of the search's rougher runs, and so leaves out what each gains by relaxing."]}}